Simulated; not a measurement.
{"formula": "Zr4C2SbP", "space_group": "P-6m2", "property": "Bader charges", "method": {"name": "r²SCAN, with Bader's analysis of the density", "program": "our DFT code", "known_error": "In our tests on over 100 crystals, our DFT code's and VASP's mean charges of an element differed by 0.01 e in the median, and by about 0.3 e at most, in perchlorates, where our DFT code's match a calculation with all the electrons."}, "notes": ["Sites are numbered by element in the order of the structure's list, and are given only where an element's atoms differ by 0.05 e or more.", "A Bader charge is not an oxidation state: in a salt it's usually smaller, and in an alloy it also counts how the atoms share the space.", "Our own script averages the atoms' charges, and gives any maximum of the density on a bond between two like atoms of a non-metal or metalloid to those atoms.", "Electrons between the atoms, as in an electride, count as an atom's unless the density has a maximum there.", "The values leave out spin–orbit coupling."], "values": {"mean_charges_e": {"Zr": 1.74, "C": -2.17, "Sb": -1.06, "P": -1.58}, "charges_of_unlike_sites_e": {"Zr1": 1.84, "Zr2": 1.65}, "mean_basin_volumes_Å3": {"Zr": 13.2, "C": 15.5, "Sb": 29.0, "P": 22.2}}, "structure": {"cell": {"a": 3.449, "c": 13.128}, "sites": [["Zr", "2g", 0, 0, 0.3648], ["Zr", "2h", "1/3", "2/3", 0.174], ["C", "2i", "2/3", "1/3", 0.2667], ["Sb", "1a", 0, 0, 0], ["P", "1d", "1/3", "2/3", 0.5]], "relaxed_in": "r²SCAN", "starting_structure": "a calculated one from the Open Quantum Materials Database"}, "ground_state": {"method": "r²SCAN", "program": "our DFT code", "energy_above_hull_meV_per_atom": 72, "magnetic_order": "none"}, "run_times": {"this_property": ["Our DFT code, r²SCAN single point with Bader charges (8 atoms, 784 k-points): 25 s on 4 vCPUs (Intel Xeon)."]}}